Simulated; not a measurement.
{"formula": "Na3Sr2PaSe6", "space_group": "C2/m", "property": "band gap", "method": {"name": "HSE06, without phonons or spin–orbit coupling, but for the values that name the coupling", "program": "dft", "known_error": "In our three tests on gaps that end in an empty f level, HSE06 without spin–orbit coupling lay 0 to 1.1 eV above the measured optical gap."}, "notes": ["The change that spin–orbit coupling makes to the gap is from HSE06 made self-consistent with it.", "Coordinates of k are in the reciprocal axes of the conventional cell.", "The remaining notes are on the crystal's structure and ground state.", "Few compounds of Pa have been made, so a missing competing phase is likelier than usual."], "structure": {"cell": {"a": 7.47, "b": 12.935, "c": 7.255, "beta": 110.31}, "sites": [["Na", "2a", 0, 0, 0], ["Na", "4g", 0, 0.3311, 0], ["Sr", "4h", 0, 0.1667, 0.5], ["Pa", "2d", 0, 0.5, 0.5], ["Se", "4i", 0.2749, 0, 0.7352], ["Se", "8j", 0.2333, 0.347, 0.7412]], "relaxed_in": "r²SCAN+rVV10", "starting_structure": "a calculated one from the Alexandria database"}, "values": {"band_gap_eV": 2.86, "gap_type": "direct", "valence_top_at": "zone-boundary point k = (0, 1, 0.5)", "conduction_bottom_at": "zone-boundary point k = (0, 1, 0.5)", "least_direct_gap_eV": 2.86, "band_gap_with_spin_orbit_eV": 2.75, "least_direct_gap_with_spin_orbit_eV": 2.75}, "ground_state": {"method": "r²SCAN+rVV10", "program": "dft", "energy_above_hull_meV_per_atom": 0, "band_gap_eV": 1.89, "band_gap_with_spin_orbit_eV": 1.77, "magnetic_order": "none"}, "run_times": {"this_property": ["HSE06 single point with band energies, 2 runs (12 atoms): 41 s (18 k-points, bands at 1 k-point) and 2.5 min (30 k-points, bands at 4 k-points) on 16 vCPUs (Intel Xeon).", "HSE06+SOC single point with band energies (12 atoms, 18 k-points, bands at 1 k-point): 6.0 min on 32 vCPUs (Intel Xeon).", "Together these used 4.0 vCPU-hours."]}}